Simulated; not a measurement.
{"formula": "Ba2MnPtO6", "space_group": "P-3m1", "property": "infrared spectrum", "method": {"name": "r²SCAN+U (U = 1.7 eV on Mn), from the harmonic vibrations at Γ and the Born charges, with those charges from Berry phases, and with the electronic permittivity in HSE06", "program": "dft", "known_error": "In our tests of r²SCAN on 200 measured infrared and Raman lines of 41 crystals, half of the frequencies were within 1.6% and nine in ten within 7%, soft ones worst, but no intensity was compared with a measurement; none of those tests was on a magnet."}, "notes": ["In our tests HSE06's electronic permittivity was 5% below the measured one in MnO, and 7 to 25% below PBEsol+U's in four oxides.", "By symmetry, the optical modes are 3A1g + 4Eg, seen in Raman spectra alone; 4A2u + 5Eu, seen in infrared spectra alone; and A1u + A2g, seen in neither.", "Only a few kinds of bond are examined in naming a mode's motion, so it may also stretch others.", "The magnetic order has less symmetry than the atoms, and the modes are averaged over its domains, so any splitting that it causes is left out.", "The lines are at their harmonic, transverse frequencies, and a negative one is imaginary. Stability away from Γ wasn't calculated. Intensities are areas, averaged over directions and for a mole of the formula as it's written. A relative one has the largest as 100, and is null where symmetry forbids the line. Brackets give the direction of the field that is absorbed. Only the main shares of the kinetic energy are given.", "The values leave out spin–orbit coupling.", "The remaining notes are on the crystal's structure and ground state.", "In our tests on oxides, the gap in r²SCAN with a U missed measured ones by 0.5 eV on average, and was about as often too wide as too narrow.", "r²SCAN+U can choose the wrong magnetic order, or give one to a crystal that really has none."], "values": {"infrared_active_lines": 9, "strongest_line_cm-1": null, "as_calculated_for_the_unstable_structure": {"strongest_line_cm-1": 438, "its_intensity_km_per_mol": 3344, "total_intensity_km_per_mol": 6198, "highest_polar_longitudinal_frequency_cm-1": 650, "lines": [{"frequency_cm-1": -37, "symmetry": "A2u (∥ c)", "relative_intensity": 6, "raman_active": false, "kinetic_energy": "Ba 56%, Pt 24%"}, {"frequency_cm-1": 60, "symmetry": "A1g", "relative_intensity": null, "raman_active": true, "kinetic_energy": "Ba 100%"}, {"frequency_cm-1": 109, "symmetry": "Eu (⊥ c)", "relative_intensity": 14, "raman_active": false, "kinetic_energy": "Ba 54%, Pt 35%"}, {"frequency_cm-1": 109, "symmetry": "Eg", "relative_intensity": null, "raman_active": true, "kinetic_energy": "Ba 100%"}, {"frequency_cm-1": 136, "symmetry": "A2g", "relative_intensity": null, "raman_active": false, "kinetic_energy": "O 100%"}, {"frequency_cm-1": 225, "symmetry": "Eu (⊥ c)", "relative_intensity": 4, "raman_active": false, "kinetic_energy": "Mn 45%, O 31%, Pt 22%"}, {"frequency_cm-1": 294, "symmetry": "A1u", "relative_intensity": null, "raman_active": false, "kinetic_energy": "O 100%"}, {"frequency_cm-1": 312, "symmetry": "Eg", "relative_intensity": null, "raman_active": true, "kinetic_energy": "O 100%"}, {"frequency_cm-1": 377, "symmetry": "Eu (⊥ c)", "relative_intensity": 7, "raman_active": false, "kinetic_energy": "O 73%, Mn 27%"}, {"frequency_cm-1": 380, "symmetry": "A2u (∥ c)", "relative_intensity": 3, "raman_active": false, "kinetic_energy": "O 36%, Pt 34%, Mn 29%"}, {"frequency_cm-1": 417, "symmetry": "Eu (⊥ c)", "relative_intensity": 0, "raman_active": false, "kinetic_energy": "O 94%"}, {"frequency_cm-1": 436, "symmetry": "Eg", "relative_intensity": null, "raman_active": true, "kinetic_energy": "O 100%", "motion": "stretches Mn–O"}, {"frequency_cm-1": 438, "symmetry": "A2u (∥ c)", "relative_intensity": 100, "raman_active": false, "kinetic_energy": "O 58%, Mn 38%", "motion": "stretches Pt–O and Mn–O"}, {"frequency_cm-1": 522, "symmetry": "A1g", "relative_intensity": null, "raman_active": true, "kinetic_energy": "O 100%"}, {"frequency_cm-1": 559, "symmetry": "Eg", "relative_intensity": null, "raman_active": true, "kinetic_energy": "O 100%", "motion": "stretches Pt–O"}, {"frequency_cm-1": 580, "symmetry": "Eu (⊥ c)", "relative_intensity": 50, "raman_active": false, "kinetic_energy": "O 77%", "motion": "stretches Pt–O and Mn–O"}, {"frequency_cm-1": 622, "symmetry": "A2u (∥ c)", "relative_intensity": 0, "raman_active": false, "kinetic_energy": "O 76%, Mn 17%", "motion": "stretches Mn–O and Pt–O"}, {"frequency_cm-1": 636, "symmetry": "A1g", "relative_intensity": null, "raman_active": true, "kinetic_energy": "O 100%", "motion": "stretches Pt–O"}]}}, "structure": {"cell": {"a": 5.712, "c": 5.12}, "sites": [["Ba", "2d", "1/3", "2/3", 0.2364], ["Mn", "1a", 0, 0, 0], ["Pt", "1b", 0, 0, 0.5], ["O", "6i", 0.1511, 0.8489, 0.7667]], "relaxed_in": "r²SCAN+U (U = 1.7 eV on Mn)", "starting_structure": "a calculated one from the Alexandria database"}, "ground_state": {"method": "r²SCAN+U", "program": "dft", "energy_above_hull_meV_per_atom": 16, "magnetic_order": "antiferromagnetic"}, "notes_on_the_results": {"notes": ["No line or strength counts as a value, since the structure is unstable.", "The Born charges, as means over directions and each element's atoms, are 3.00 for Ba, 3.61 for Mn, 2.30 for Pt and −1.99 for O. A line's dipole needn't follow from the mean Born charges, since their principal values run from 2.05 to 6.73 for Mn, from 1.28 to 4.33 for Pt and from −2.72 to −1.20 for O.", "An imaginary frequency means that in r²SCAN+U the crystal would distort along that vibration. Moving the atoms along the vibration at 37i cm⁻¹ would lower the space group to P3m1."]}, "run_times": {"this_property": ["r²SCAN+U finite-difference Γ-point phonons with their ground state (20 atoms, 48 k-points, spin-polarised): 7.2 min on 16 vCPUs (Intel Xeon).", "r²SCAN+U single point with Berry-phase polarisation, 19 runs (20 atoms, 5×5×5 k-mesh, spin-polarised): 18 to 88 s each on 16 vCPUs, summing to 18 min.", "HSE06 single point (20 atoms, 18 k-points, spin-polarised): 41 s on 16 vCPUs (Intel Xeon).", "HSE06 DFPT permittivity and Born charges with their ground state (20 atoms, 18 k-points, further k-points of its own for the field's response, spin-polarised): 4.6 min on 32 vCPUs (Intel Xeon).", "Together these used 9.4 vCPU-hours."]}}